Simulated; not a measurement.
{"formula": "MgNiRh14", "space_group": "P4/mmm", "property": "magnetocrystalline anisotropy and orbital moments", "method": {"name": "r²SCAN with spin–orbit coupling, in the projected form, by second variation, summed by tetrahedra", "program": "dft", "known_error": "On 20 ferromagnetic metals in our tests, given their measured structures and orders, it had the measured easy direction for 16 and the anisotropy constant within a factor of two for 10, but another order can reverse its sign. r²SCAN has no unique form for spins that can tilt. On 60 random magnets with small cells, in the DFT code but with smearing, older PAW data and coarser k-meshes, the spin–orbit part in its multicollinear form, which we trust less, differed from the projected form's by a median of 21%, and had the other sign for 6. In the projected form, second variation came within 10% of self-consistent runs for 56 of the 58 of those that had both."}, "notes": ["The anisotropy is for 0 K, and includes the dipolar energy. We haven't tested the orbital moments against measurements.", "An element's sites are numbered as they come in the structure.", "The remaining notes are on the crystal's structure and ground state.", "r²SCAN can give a metal moments that are too large, or that the real one lacks, and can choose the wrong order."], "values": {"anisotropy_constant_MJ_per_m3": 0.27, "anisotropy_energy_meV_per_magnetic_atom": 0.37, "easy_axis": "c", "direction_is_clear_of_the_k_point_error": true, "spin_magnetisation_T": 0.15, "orbital_moments_μB": {"spins along c": {"Ni": 0.073, "Rh1": 0.009, "Rh2": 0.021, "Rh3": 0.01, "Rh4": 0.015, "Rh5": 0.007}, "spins along a": {"Ni": 0.059, "Rh1": 0.012, "Rh2": 0.006, "Rh3": 0.014, "Rh4": 0.017, "Rh5": 0.011}}}, "structure": {"cell": {"a": 5.366, "c": 7.6}, "sites": [["Mg", "1a", 0, 0, 0], ["Ni", "1c", 0.5, 0.5, 0], ["Rh", "1b", 0, 0, 0.5], ["Rh", "1d", 0.5, 0.5, 0.5], ["Rh", "2e", 0, 0.5, 0.5], ["Rh", "2f", 0, 0.5, 0], ["Rh", "8r", 0.253, 0.253, 0.2515]], "relaxed_in": "r²SCAN", "starting_structure": "a calculated one from the Alexandria database"}, "ground_state": {"method": "r²SCAN", "program": "dft", "energy_above_hull_meV_per_atom": 38, "magnetic_order": "ferromagnetic"}, "notes_on_the_results": {"notes": ["Spin–orbit coupling is added to the collinear state by second variation. In r²SCAN the spin moments within atomic spheres are Ni 0.95, Rh2 0.19, Rh3 0.19, Rh4 0.23, Rh5 0.14 μB.", "The easy axis is c. Spins at right angles to it, along a, cost 0.374 meV per magnetic atom more, so K = 0.274 MJ/m³, to within about 0.088 from the k-points and how they are summed.", "In meV per magnetic atom, the energy along a less that along c is made of +0.194 from spin–orbit coupling in second variation with smearing, +0.182 from removing the smearing and −0.001 from the dipolar fields between the atoms (without a sample's shape). Half the change in each element's spin–orbit energy is Mg +0.000, Ni +0.001, Rh +0.159. That splits what two elements cause together equally between them, and would add up to the first part if second order were exact. The shares leave out what removing the smearing adds, so they are at best a rough guide to which element causes the anisotropy.", "Orbital moments are means over a site's atoms, projected on orthogonalised (Löwdin) atomic orbitals, in second variation, and positive where parallel to the atom's spin.", "The anisotropy field 2|K|/M would be 4.4 T and the hardness 3.79, but no field, magnetic hardness or energy product is given as a value where μ₀M is under 0.2 T.", "The dipolar part is summed over the spin density of the run without spin–orbit coupling. It leaves out each atom's field on itself, taking an atom to be all the points that lie nearest to it.", "In its projected form, r²SCAN sees the spin density only along the direction that is being tested, so a tilt of the spins away from that direction has no exchange field.", "The finest k-mesh has 6,615 points. The directions' energies are summed on it by tetrahedra, which have no smearing but converge more slowly with the k-mesh. The density, the spin and orbital moments and the elements' shares have a Gaussian smearing of 0.1 eV. The PAW data and the cutoff, of 528 eV, are the defaults of the DFT code."]}, "run_times": {"this_property": ["r²SCAN single point (16 atoms, 245 k-points, spin-polarised): 63 s on 8 vCPUs (Intel Xeon).", "NumPy and SciPy, dipolar sum over the spin density: 13 s on 8 vCPUs (Intel Xeon).", "r²SCAN single point with force-theorem magnetic anisotropy, continued from the converged state, 2 runs (16 atoms, 245 k-points, spin-polarised): 12 min (1,960-point k-mesh for the non-self-consistent bands) and 23 min (6,615-point k-mesh for the non-self-consistent bands) on 8 vCPUs (Intel Xeon).", "Together these used 4.8 vCPU-hours."]}}